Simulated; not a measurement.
{"material": "amorphous SiO₂/largely crystalline HfO₂ with an oxide layer of 75% Ca and 25% Sc", "family": "dipole layers between amorphous silica and largely crystalline hafnia", "design": {"dopant": "Ca", "codopant": "Sc", "share": 25}, "added_cations_1e14_per_cm2": {"Ca": 5.44, "Sc": 1.81}, "method": "Learned potentials made this structure. NEP89 quenched the two films, and PET-MAD relaxed them, and then, with every mass set to 25 u, melted the middle of the stack at 5000 K, held it at 3200 K for 4.5 ps, cooled it to 1400 K in 9 ps and then to 100 K, and relaxed it. r²SCAN at 500 eV (PAW, Γ point, dipole correction) then relaxed it for up to 12 steps, towards 0.12 eV/Å. Atoms tagged 0 stayed where the potentials put them, and those tagged 2 moved as one body. The undoped stacks' and crystalline oxides' values were calculated beforehand in the DFT code, with the same PAW files. A threshold shift is the vacuum step of a blank, which is the same stack with a layer of HfO₂, less this stack's.", "check_against_measurements": "This method missed its check: for six elements, differences between mean shifts were 0.32 V off, where 0.25 was allowed and predicting no change gives 0.44. That supports a large change's direction, and not its size. The other quantities are unchecked. No measured shift was compared for Ca. Measured with Sc alone, in other stacks: −0.05 V for a whole film of its oxide, with fixed charge taken out (Adachi et al., ECS Transactions 11(4), 157, 2007).", "limits": "There is no silicon channel, gate metal or fixed charge, and the layer was put at the interface by hand. The potentials have no explicit long-range electrostatics. PET-MAD's energies favour large dipoles more than r²SCAN's do, so it probably exaggerates differences between layers. The slab's free faces can set its gap. The melt's height is fixed by an assumed volume for each oxide, which the added thickness mostly repeats.", "note": "This is one small glass. Its step scatters from glass to glass by 0.6 to 1.2 V, depending on the layer, so only the mean of many is a prediction. A state's shares are as the DFT code divides it among the atoms, and another division would give other shares.", "zero_of_the_shifts": "The blank only adds HfO₂ to HfO₂, which should shift nothing, yet its vacuum step lies 0.26 ± 0.05 V from that of the stack with no layer, for an unknown cause. So the zero of these shifts is unsure by about that much, and those from the blank were mostly more negative than the measured ones.", "threshold_shift_of_all_cells_V": {"mean": -0.64, "standard_error": 0.078, "cells": 128, "mean_from_the_stack_with_no_layer": -0.376}, "r2SCAN": {"vacuum_step_hafnia_less_silica_eV": -0.381, "slab_gap_eV": 4.371, "highest_filled_state_shares": {"Si": 0.0, "O": 0.94, "Hf": 0.04, "Ca": 0.02, "Sc": 0.0}, "lowest_empty_state_shares": {"Si": 0.19, "O": 0.65, "Hf": 0.04, "Ca": 0.09, "Sc": 0.03}, "threshold_shift_V": -0.581, "largest_force_left_eV_per_angstrom": 0.123, "dopants": {"Ca": {"effective_coordination_number": 4.82, "oxygen_bond_angstrom": 2.323, "share_of_its_oxygens_on_Si": 0.56, "share_of_its_oxygens_on_Hf": 0.63}, "Sc": {"effective_coordination_number": 4.92, "oxygen_bond_angstrom": 2.063, "share_of_its_oxygens_on_Si": 0.45, "share_of_its_oxygens_on_Hf": 0.73}}, "Si_O_Si_bridges": 40, "oxygens_on_one_Si": 16, "O_O_bonds": 0}, "structure_from_the_learned_potentials": {"cell_angstrom": [10.5, 10.5, 29.0], "elements": "Si O Si O O Si Si O Si O O O O Si O Si O O O O Si O Si O O Si Si Si O O O O Si O O Si O O O Si O O O Si O Si O O O O O O O Si Si O O O O O O O Si Si Si O Si O O Si O O Hf Hf Hf Hf Hf O O O Hf Hf O Hf Hf O O O O O O Hf O O O O O O Hf Hf O Hf O O O O O O Hf O O O Hf O Hf O Hf Hf O O O O O Hf O Hf O O O O O Hf Hf O Hf Hf O O O O O O O O O Ca Ca O Sc Ca O O O Ca O O Sc O Ca Ca O", "tags": "11110010100100000000010111100001010100101010001010110011000111111111001122212222211122112112121211111212111212122212112122121212122112212111212211111111111111111", "positions_angstrom": [[7.636, 4.954, 9.229], [5.326, 2.137, 12.046], [2.75, 1.164, 13.866], [2.934, 1.932, 15.274], [0.617, 8.298, 5.929], [5.634, 7.336, 8.61], [3.274, 5.199, 14.454], [6.863, 6.361, 9.059], [7.512, 8.767, 14.078], [8.092, 10.269, 8.006], [0.619, 5.64, 6.065], [4.964, 8.072, 9.864], [3.835, 1.949, 5.439], [0.667, 4.243, 6.895], [4.625, 6.351, 7.784], [8.202, 0.136, 6.411], [4.425, 3.103, 7.68], [7.179, 9.641, 5.599], [0.771, 4.534, 8.493], [8.822, 2.155, 8.64], [4.677, 1.736, 8.519], [3.942, 6.07, 17.74], [8.435, 2.931, 7.273], [2.436, 8.855, 9.845], [7.97, 7.183, 14.08], [2.488, 5.195, 11.464], [3.91, 2.479, 11.385], [1.352, 7.004, 6.525], [7.817, 1.752, 6.288], [5.42, 7.312, 5.438], [9.778, 3.491, 6.573], [0.089, 7.56, 10.013], [3.579, 0.453, 6.082], [3.908, 6.668, 14.374], [2.006, 3.444, 6.462], [3.595, 8.072, 10.732], [9.753, 10.49, 5.931], [1.272, 7.04, 8.158], [3.152, 6.538, 10.911], [5.799, 8.831, 6.004], [2.79, 1.996, 12.468], [2.869, 7.014, 5.976], [2.322, 4.878, 15.715], [7.788, 0.97, 9.054], [6.238, 1.427, 8.843], [0.658, 9.84, 6.427], [7.243, 4.158, 10.532], [2.009, 0.063, 5.872], [9.175, 5.508, 9.367], [0.725, 9.852, 8.036], [7.958, 0.548, 10.606], [7.764, 9.494, 12.61], [3.978, 0.544, 7.66], [3.627, 3.347, 6.285], [8.59, 6.31, 15.341], [3.468, 4.009, 11.04], [5.976, 8.555, 7.597], [4.214, 4.76, 5.686], [7.401, 4.099, 7.796], [2.264, 5.186, 13.086], [5.878, 8.844, 14.17], [3.876, 1.72, 9.941], [0.562, 9.696, 13.107], [0.235, 5.822, 9.465], [8.647, 0.308, 12.075], [4.528, 4.147, 14.449], [1.064, 8.509, 9.071], [7.74, 5.04, 15.835], [4.566, 9.791, 5.521], [4.319, 6.324, 6.181], [10.178, 10.285, 11.862], [0.931, 5.312, 10.916], [6.82, 4.456, 22.031], [9.407, 2.703, 23.129], [4.156, 9.705, 23.122], [3.328, 8.522, 14.191], [9.409, 9.703, 23.127], [8.26, 0.956, 23.555], [5.41, 6.204, 21.546], [2.689, 6.205, 21.742], [1.573, 4.456, 22.033], [5.284, 6.273, 19.342], [4.153, 4.441, 19.692], [2.682, 4.541, 18.289], [9.406, 6.202, 23.129], [5.451, 4.459, 23.506], [9.494, 5.161, 18.338], [10.005, 5.686, 14.8], [0.2, 7.958, 23.495], [6.751, 6.398, 17.962], [6.442, 9.534, 17.781], [1.573, 7.956, 22.026], [5.975, 3.232, 17.525], [8.259, 4.456, 23.557], [0.078, 0.584, 16.103], [0.2, 4.451, 23.503], [9.315, 7.786, 19.62], [8.68, 2.758, 17.542], [2.87, 7.86, 17.432], [4.687, 2.819, 15.943], [5.957, 1.39, 15.501], [6.822, 7.951, 22.027], [1.427, 9.321, 17.76], [2.686, 2.708, 21.745], [6.506, 1.048, 19.926], [4.096, 0.842, 19.043], [3.609, 2.86, 17.683], [0.162, 2.698, 21.547], [5.169, 2.626, 19.344], [7.941, 6.202, 21.735], [6.581, 8.0, 19.931], [5.407, 2.714, 21.546], [6.823, 0.956, 22.027], [2.686, 9.707, 21.734], [0.215, 9.535, 19.416], [5.449, 0.957, 23.494], [10.438, 9.201, 16.174], [5.313, 9.86, 19.455], [8.26, 7.949, 23.555], [9.305, 9.62, 17.943], [7.935, 2.708, 21.741], [3.01, 7.96, 23.552], [4.126, 8.19, 19.052], [4.157, 2.707, 23.132], [1.353, 6.273, 17.763], [1.57, 0.956, 22.028], [8.973, 7.393, 16.527], [3.01, 0.954, 23.553], [1.634, 8.524, 12.784], [0.158, 9.707, 21.542], [5.45, 7.956, 23.498], [7.868, 8.11, 18.254], [7.63, 4.387, 17.823], [3.009, 4.459, 23.562], [4.158, 6.206, 23.131], [0.176, 6.284, 19.497], [5.409, 9.702, 21.539], [1.4, 7.922, 19.93], [0.943, 0.872, 19.664], [6.727, 4.42, 19.777], [0.165, 6.201, 21.548], [1.364, 4.592, 19.905], [0.2, 0.951, 23.501], [7.932, 9.703, 21.745], [3.894, 0.023, 13.912], [5.531, 10.345, 12.314], [1.96, 1.212, 17.421], [1.738, 8.179, 15.514], [0.408, 4.91, 16.514], [8.522, 1.412, 15.756], [4.046, 8.944, 16.203], [7.888, 9.67, 15.38], [8.387, 1.54, 13.059], [10.194, 2.79, 19.264], [1.313, 0.433, 13.797], [4.045, 8.715, 12.108], [5.782, 9.949, 15.902], [10.032, 8.932, 14.102], [7.071, 3.339, 12.458], [0.214, 6.763, 12.982], [1.068, 3.394, 17.538]]}, "structure_after_r2SCAN": {"cell_angstrom": [10.5, 10.5, 29.0], "elements": "Si O Si O O Si Si O Si O O O O Si O Si O O O O Si O Si O O Si Si Si O O O O Si O O Si O O O Si O O O Si O Si O O O O O O O Si Si O O O O O O O Si Si Si O Si O O Si O O Hf Hf Hf Hf Hf O O O Hf Hf O Hf Hf O O O O O O Hf O O O O O O Hf Hf O Hf O O O O O O Hf O O O Hf O Hf O Hf Hf O O O O O Hf O Hf O O O O O Hf Hf O Hf Hf O O O O O O O O O Ca Ca O Sc Ca O O O Ca O O Sc O Ca Ca O", "tags": "11110010100100000000010111100001010100101010001010110011000111111111001122212222211122112112121211111212111212122212112122121212122112212111212211111111111111111", "positions_angstrom": [[7.674, 4.976, 9.211], [5.248, 2.33, 11.99], [2.851, 1.289, 13.779], [2.891, 2.143, 15.136], [0.617, 8.298, 5.929], [5.634, 7.336, 8.61], [3.206, 5.459, 14.339], [6.863, 6.361, 9.059], [7.419, 8.917, 13.94], [8.092, 10.269, 8.006], [0.619, 5.64, 6.065], [4.983, 8.093, 9.869], [3.835, 1.949, 5.439], [0.667, 4.243, 6.895], [4.625, 6.351, 7.784], [8.202, 0.136, 6.411], [4.425, 3.103, 7.68], [7.179, 9.641, 5.599], [0.771, 4.534, 8.493], [8.822, 2.155, 8.64], [4.677, 1.736, 8.519], [3.815, 6.49, 17.579], [8.435, 2.931, 7.273], [2.456, 8.871, 9.723], [7.894, 7.349, 13.904], [2.451, 5.3, 11.424], [3.832, 2.586, 11.309], [1.352, 7.004, 6.525], [7.817, 1.752, 6.288], [5.42, 7.312, 5.438], [9.778, 3.491, 6.573], [0.027, 7.653, 9.962], [3.579, 0.453, 6.082], [3.757, 6.944, 14.128], [2.006, 3.444, 6.462], [3.581, 8.17, 10.693], [9.753, 10.49, 5.931], [1.272, 7.04, 8.158], [3.188, 6.639, 10.967], [5.799, 8.831, 6.004], [2.698, 2.059, 12.364], [2.869, 7.014, 5.976], [2.311, 5.196, 15.654], [7.788, 0.97, 9.054], [6.238, 1.427, 8.843], [0.658, 9.84, 6.427], [7.381, 4.22, 10.558], [2.009, 0.063, 5.872], [9.188, 5.605, 9.213], [0.725, 9.852, 8.036], [7.944, 0.532, 10.565], [7.808, 9.622, 12.514], [3.978, 0.544, 7.66], [3.627, 3.347, 6.285], [8.537, 6.553, 15.189], [3.353, 4.085, 10.898], [5.976, 8.555, 7.597], [4.214, 4.76, 5.686], [7.401, 4.099, 7.796], [2.196, 5.224, 13.022], [5.802, 8.997, 13.924], [3.85, 1.733, 9.916], [0.566, 9.763, 12.958], [0.245, 5.881, 9.373], [8.646, 0.476, 12.044], [4.493, 4.441, 14.341], [1.044, 8.544, 9.055], [7.693, 5.306, 15.729], [4.566, 9.791, 5.521], [4.319, 6.324, 6.181], [10.233, 10.611, 11.85], [0.916, 5.448, 10.838], [6.672, 4.916, 21.824], [9.259, 3.163, 22.923], [4.009, 10.165, 22.916], [3.204, 8.801, 14.035], [9.261, 10.162, 22.92], [8.112, 1.416, 23.348], [5.263, 6.664, 21.34], [2.541, 6.665, 21.535], [1.425, 4.916, 21.827], [5.165, 6.694, 19.15], [4.015, 4.856, 19.504], [2.574, 4.94, 18.085], [9.258, 6.662, 22.922], [5.303, 4.918, 23.299], [9.392, 5.54, 18.164], [9.924, 5.915, 14.592], [0.052, 8.418, 23.289], [6.609, 6.817, 17.733], [6.303, 9.994, 17.536], [1.425, 8.416, 21.819], [5.822, 3.678, 17.395], [8.111, 4.916, 23.351], [-0.066, 0.883, 15.784], [0.052, 4.911, 23.297], [9.18, 8.228, 19.323], [8.452, 3.071, 17.727], [2.725, 8.246, 17.298], [4.61, 3.13, 15.839], [5.912, 1.722, 15.49], [6.674, 8.411, 21.821], [1.276, 9.74, 17.559], [2.538, 3.168, 21.539], [6.362, 1.49, 19.712], [3.935, 1.238, 18.888], [3.459, 3.222, 17.524], [0.014, 3.158, 21.341], [4.986, 3.014, 19.179], [7.793, 6.662, 21.529], [6.478, 8.453, 19.697], [5.259, 3.174, 21.34], [6.675, 1.416, 21.821], [2.538, 10.166, 21.528], [0.053, 9.979, 19.2], [5.301, 1.417, 23.288], [10.359, 9.499, 15.961], [5.195, 10.281, 19.242], [8.112, 8.408, 23.348], [9.132, 10.098, 17.682], [7.788, 3.167, 21.534], [2.862, 8.419, 23.346], [4.005, 8.622, 18.883], [4.009, 3.167, 22.925], [1.234, 6.68, 17.583], [1.423, 1.415, 21.821], [8.947, 7.665, 16.343], [2.862, 1.414, 23.347], [1.466, 8.498, 12.527], [0.011, 10.167, 21.335], [5.303, 8.416, 23.292], [7.707, 8.526, 17.978], [7.514, 4.778, 17.739], [2.861, 4.919, 23.356], [4.01, 6.666, 22.925], [0.045, 6.723, 19.29], [5.261, 10.161, 21.332], [1.254, 8.376, 19.716], [0.784, 1.305, 19.438], [6.584, 4.95, 19.62], [0.018, 6.661, 21.342], [1.243, 5.041, 19.704], [0.052, 1.411, 23.295], [7.785, 10.163, 21.539], [4.126, 0.296, 13.86], [5.579, 10.513, 12.076], [1.759, 1.62, 17.202], [1.634, 8.42, 15.394], [0.329, 5.304, 16.329], [8.265, 1.398, 16.352], [3.937, 9.208, 16.002], [7.736, 9.793, 15.268], [8.24, 1.723, 12.913], [10.123, 3.286, 19.142], [1.655, 0.173, 13.756], [3.9, 9.046, 11.974], [5.61, 10.244, 15.583], [9.974, 9.111, 13.946], [6.986, 3.512, 12.541], [-0.061, 6.896, 12.654], [0.916, 3.774, 17.345]]}, "run_times": ["melt and quench of 2 cells with the learned potential PET-MAD, 64 runs (161 atoms): 2,062 to 7,058 s each on 4 vCPUs (AMD EPYC, Intel Xeon).", "r²SCAN relaxation, 128 runs (161 atoms): 92 to 856 s each on 16 vCPUs (AMD EPYC, Intel Xeon).", "HSE06 single point, 4 runs (161 atoms): 427 to 442 s each on 16 vCPUs (AMD EPYC)."]}